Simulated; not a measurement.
{"formula": "Cs3LaI6", "space_group": "P4_2/m", "property": "spin–orbit splittings at the band edges", "method": {"name": "r²SCAN with spin–orbit coupling", "program": "dft", "known_error": "In our tests on 11 semiconductors with no atom heavier than tellurium, r²SCAN's split-off energies were typically 5% under the measured ones (in Carrier and Wei, arXiv:cond-mat/0403409), while its gaps are usually too narrow, and its spin splittings have had only one test against measurement (Sakano et al., arXiv:1205.3005)."}, "notes": ["The bands, and so the gap, were made self-consistent with spin–orbit coupling, with no atom moved.", "The crystal has an inversion, which with time reversal keeps every level twofold, so no band's spins are split.", "The remaining notes are on the crystal's structure and ground state.", "The gap of a halide in r²SCAN+rVV10 is typically 25 to 35% too narrow, by our tests.", "With spin–orbit coupling a gap in r²SCAN+rVV10 is usually too narrow, so it needn't be nearer the real one than the gap without."], "caution": "The crystal's structure or ground state is in some doubt; see the notes after the results.", "values": {"r²SCAN_gap_without_the_coupling_eV": 3.71, "r²SCAN_gap_with_the_coupling_eV": 3.41, "valence_top_at": "Γ", "conduction_bottom_at": "X", "valence_spin_splitting_meV": 0, "valence_spin_splitting_coefficient_α_eV_Å": 0, "conduction_spin_splitting_meV": 0, "conduction_spin_splitting_coefficient_α_eV_Å": 0}, "structure": {"cell": {"a": 10.542, "c": 8.645}, "sites": [["Cs", "2a", 0, 0, 0], ["Cs", "4j", 0.4062, 0.2314, 0], ["La", "2c", 0, 0.5, 0], ["I", "4j", 0.2891, 0.5748, 0], ["I", "8k", 0.0675, 0.2965, 0.2557]], "relaxed_in": "r²SCAN+rVV10", "starting_structure": "a calculated one from the Materials Project"}, "ground_state": {"method": "r²SCAN+rVV10", "program": "dft", "energy_above_hull_meV_per_atom": 0, "magnetic_order": "none"}, "notes_on_the_results": {"notes": ["Without the coupling, neither edge is a threefold level that lies clear of the other bands, so no split-off energy is given.", "The remaining notes are on the crystal's structure and ground state.", "The ground state's band edges weren't searched for again with spin–orbit coupling, so its gap with that may be too wide."]}, "run_times": {"this_property": ["r²SCAN single point (20 atoms, 3×3×3 k-mesh): 19 s on 4 vCPUs (AMD EPYC).", "r²SCAN single point (20 atoms, 54 k-points): 11 s on 16 vCPUs (AMD EPYC).", "r²SCAN single point with band energies, 2 runs (20 atoms, 3×3×3 k-mesh): 18 s (bands at 24 k-points) and 33 s (bands at 34 k-points) on 16 vCPUs (AMD EPYC).", "r²SCAN+SOC single point with band energies (20 atoms, 3×3×3 k-mesh, with a search for the band edges over many further k-points): 37 s on 16 vCPUs (AMD EPYC).", "Together these used 28 vCPU-minutes."]}}